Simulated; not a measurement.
{"formula": "K2IrCuH6", "space_group": "P-3m1", "property": "effective masses", "method": {"name": "r²SCAN without spin–orbit coupling or phonons, as the bare bands' conductivity masses, averaged over each edge's carriers at 300 K", "program": "The DFT code and BoltzTraP2 26.3.1", "known_error": "We have no test on the edges of a gap that may lie between d levels, whose masses depend strongly on the functional."}, "notes": ["A carrier's mass is the harmonic mean over directions.", "The distance to the next band is the least at one k-point, among the states within 0.1 eV of the edge.", "Spin–orbit coupling on its heavy atoms can change the masses markedly.", "The remaining notes are on the crystal's structure and ground state.", "The gap in r²SCAN is typically 20 to 30% too narrow, by our tests."], "caution": "Some of these results are doubtful; see the notes after them.", "structure": {"cell": {"a": 5.679, "c": 4.946}, "sites": [["K", "2d", "1/3", "2/3", 0.2369], ["Ir", "1a", 0, 0, 0], ["Cu", "1b", 0, 0, 0.5], ["H", "6i", 0.1371, 0.8629, 0.7954]], "relaxed_in": "r²SCAN", "starting_structure": "a calculated one from the Alexandria database"}, "values": {"electron_mass_mₑ": 0.75, "electron_masses_by_direction_mₑ": {"in the ab plane": 0.99, "along c": 0.5}, "electron_density_of_states_mass_mₑ": 1.7, "effective_density_of_conduction_states_at_300_K_per_cm3": 5.5e+19, "conduction_bottom_at": "L", "distance_to_the_next_conduction_band_eV": 0.71, "hole_mass_mₑ": 3.0, "hole_masses_by_direction_mₑ": {"in the ab plane": 7.3, "along c": 1.4}, "hole_density_of_states_mass_mₑ": 11, "effective_density_of_valence_states_at_300_K_per_cm3": 9.4e+20, "valence_top_at": "L", "distance_to_the_next_valence_band_eV": 0.0}, "ground_state": {"method": "r²SCAN", "program": "dft", "energy_above_hull_meV_per_atom": 22, "magnetic_order": "none"}, "notes_on_the_results": {"notes": ["With spin–orbit coupling the valence top is at A, so the holes' masses may differ from these."]}, "run_times": {"this_property": ["r²SCAN single point with band energies (10 atoms, 80 k-points, bands at 62 k-points): 8 s on 4 vCPUs (Intel Xeon).", "r²SCAN single point with band energies, 4 runs (10 atoms, 80 k-points): from 5 s (bands at 320 k-points) to 9 s (bands at 258 k-points) on 16 vCPUs, summing to 27 s.", "BoltzTraP2, band interpolation and Boltzmann transport (10 atoms, 4 bands, 458 irreducible k-points): 6 s on 4 vCPUs (Intel Xeon).", "Together these used 8.1 vCPU-minutes."]}}